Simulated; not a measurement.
{"formula": "CaCl2·2H2O", "space_group": "Pbcn", "property": "refractive index and optical absorption", "method": {"name": "r²SCAN+rVV10 by independent particles, moved to HSE06's gap, without excitons, local fields, phonons or spin–orbit coupling", "program": "dft", "known_error": "In our tests on 54 crystals with direct gaps over 1.2 eV, it missed the refractive index measured below the gap by 3% on average, while Abbe numbers were about a quarter too high, and absorption near the edge was often only half the measured."}, "notes": ["Local fields would lower the index and the absorption most for light polarised perpendicular to its layers. In our tests on four layered semiconductors, that index less the one within the layers was 0.2 to 0.6 too high, so a large birefringence may be half the real one, and a small one many times too small or of the wrong sign.", "The onsets share the error of HSE06's gap. In our tests on 19 crystals other than halides to which it gave over 6 eV, HSE06 missed the measured gap, mostly an edge of absorption, by 0.65 eV on average, and was usually too narrow.", "The remaining notes are on the crystal's structure and ground state.", "A real form can lie above another if it is made at high pressure or temperature. DFT can also misrank two forms, as r²SCAN puts rutile above anatase, and hcp Co above bcc.", "The gap in r²SCAN+rVV10 is typically 20 to 30% too narrow, by our tests."], "caution": "The crystal's structure or ground state is in some doubt; see the notes after the results.", "structure": {"cell": {"a": 5.85, "b": 7.326, "c": 11.83}, "sites": [["Ca", "4c", 0, 0.2389, 0.25], ["O", "8d", 0.2258, 0.2809, 0.611], ["H", "8d", 0.0795, 0.2172, 0.6123], ["H", "8d", 0.2695, 0.1508, 0.0405], ["Cl", "8d", 0.218, 0.0337, 0.8693]], "relaxed_in": "r²SCAN+rVV10", "starting_structure": "a measured one from the Crystallography Open Database"}, "values": {"refractive_index_at_long_wavelengths": 1.59, "electronic_permittivity": 2.53, "refractive_index_at_589_nm": 1.61, "refractive_index_at_589_nm_by_polarisation": {"along a": 1.6, "along b": 1.61, "along c": 1.61}, "birefringence_at_long_wavelengths": 0.004, "birefringence_at_589_nm": 0.004, "abbe_number": 54, "onset_of_direct_absorption_at_1_per_μm_eV": 7.03, "onset_above_band_gap_eV": 0.15, "onset_of_direct_absorption_at_10_per_μm_eV": 7.88, "direct_absorption_at_589_nm_per_μm": 0, "efficiency_of_an_ideal_solar_cell_0.5_μm_thick_by_direct_absorption_percent": 0.0}, "ground_state": {"method": "r²SCAN+rVV10", "program": "dft", "energy_above_hull_meV_per_atom": 18, "magnetic_order": "none"}, "notes_on_the_results": {"notes": ["Every transition is moved up by 0.88 eV, which makes the least direct gap 6.89 eV, as in HSE06. That is also its band gap, to within 0.02 eV.", "The transition across r²SCAN+rVV10's least direct gap, at Γ, is allowed: its Kane energy 2|p|²/m is 1.78 eV, as a mean over polarisations (0.00 along a, 4.5 along b and 0.85 along c). That is summed over the 2 transitions within about 0.03 eV of the lowest.", "Some polarisation reaches 1 per μm at 6.93 eV, and at 7.19 eV all of them do, a spread of 0.26 eV. By axis, it is first reached at 7.17 eV along a, 6.93 eV along b and 7.19 eV along c.", "Up to 14 eV, the mean ε₂, smoothed, has peaks of 3.9 at 9.0 eV and 2.8 at 13.6 eV.", "The remaining notes are on the crystal's structure and ground state.", "The crystal lies 18 meV per atom above another structure of this formula, one built by analogy with a form of SrO₂H₄Cl₂, in space group C2/c."]}, "run_times": {"this_property": ["HSE06 single point with band energies (36 atoms, 18 k-points, bands at 7 k-points): 35 s on 16 vCPUs (AMD EPYC).", "r²SCAN+rVV10 single point with independent-particle optics, 2 runs (36 atoms, 36 k-points): 24 s (1 k-point for the optics, 94 empty bands) and 5.0 min (136 empty bands) on 16 vCPUs (AMD EPYC).", "Together these used 96 vCPU-minutes."]}}